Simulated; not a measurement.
{"formula": "NaInSn2F8", "space_group": "P2/m", "property": "effective masses", "method": {"name": "r²SCAN+rVV10 without spin–orbit coupling or phonons, as the bare bands' conductivity masses, averaged over each edge's carriers at 300 K", "program": "The DFT code and BoltzTraP2 26.3.1", "known_error": "We have no test on bands as narrow as its holes', whose masses depend strongly on the functional, and whose real carriers often hop as small polarons, while in our tests the electrons' masses of 12 semiconductors were 8% off HSE06's."}, "notes": ["The layers lie in the bc plane.", "A carrier's mass is the harmonic mean over directions.", "The distance to the next band is the least at one k-point, among the states within 0.1 eV of the edge.", "Coordinates of k are in the reciprocal axes of the conventional cell.", "The remaining notes are on the crystal's structure and ground state.", "The gap of a halide in r²SCAN+rVV10 is typically 25 to 35% too narrow, by our tests."], "values": {"electron_mass_mₑ": 0.64, "electron_masses_by_direction_mₑ": {"normal to the bc plane": 0.49, "along b": 0.63, "along c": 0.93}, "electron_mass_within_layers_mₑ": 0.75, "electron_density_of_states_mass_mₑ": 0.64, "effective_density_of_conduction_states_at_300_K_per_cm3": 1.3e+19, "conduction_bottom_at": "zone-boundary point k = (0.5, 0, 0)", "distance_to_the_next_conduction_band_eV": 0.86, "hole_mass_mₑ": 5.5, "hole_masses_by_direction_mₑ": {"normal to the ab plane": 3.5, "along b": 5.5, "along a": 14}, "hole_mass_within_layers_mₑ": 4.2, "hole_density_of_states_mass_mₑ": 7.5, "effective_density_of_valence_states_at_300_K_per_cm3": 5.2e+20, "valence_top_at": "near k = (0.28, 0.5, −0.03)", "distance_to_the_next_valence_band_eV": 0.05}, "structure": {"cell": {"a": 5.945, "b": 3.997, "c": 7.668, "beta": 92.77}, "sites": [["Na", "1a", 0, 0, 0], ["In", "1c", 0, 0, 0.5], ["Sn", "2n", 0.4654, 0.5, 0.7517], ["F", "2m", 0.1689, 0, 0.2793], ["F", "2m", 0.2869, 0, 0.7167], ["F", "2n", 0.1933, 0.5, 0.5414], ["F", "2n", 0.2435, 0.5, 0.9533]], "relaxed_in": "r²SCAN+rVV10", "starting_structure": "a calculated one from the Alexandria database"}, "ground_state": {"method": "r²SCAN+rVV10", "program": "dft", "energy_above_hull_meV_per_atom": 76, "magnetic_order": "none"}, "notes_on_the_results": {"notes": ["The remaining notes are on the crystal's structure and ground state.", "The crystal's relaxation began in space group P-1 with 12 atoms in the primitive cell, and ended within 0.03 Å of the higher symmetry of space group P2/m."]}, "run_times": {"this_property": ["r²SCAN+rVV10 single point with band energies, 5 runs (12 atoms, 48 k-points): from 5 s (bands at 141 k-points) to 16 s (bands at 320 k-points) on 16 vCPUs (Intel Xeon), summing to 52 s.", "BoltzTraP2, band interpolation and Boltzmann transport (12 atoms, 3 bands, 652 irreducible k-points): 12 s on 4 vCPUs (AMD EPYC).", "Together these used 15 vCPU-minutes."]}}